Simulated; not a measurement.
{"formula": "Ag", "space_group": "Fm-3m", "property": "relaxed structure and ground state", "method": {"name": "AM05", "program": "VASP 6.6.1", "in_general": "The crystal is relaxed with density functional theory in VASP, a plane-wave PAW code, using AM05, a GGA functional, with spin. DFT starts from a learned potential's guess (PET-MAD or PET-OMat) where that lies near the starting structure, and from the starting structure too where the guess goes far. A few collinear magnetic orders are tried wherever a moment survives, and the relaxation keeps the starting symmetry unless such an order lowers it. All this is at 0 K, for perfectly ordered crystals, without zero-point energy, spin–orbit coupling, a Hubbard U or long-range dispersion forces. VASP gives the energies, forces and stresses, and our own optimiser moves the atoms and the cell, with the stress corrected for the finite cutoff."}, "structure": {"cell": {"a": 4.054}, "sites": [["Ag", "4a", 0, 0, 0]], "relaxed_in": "AM05", "starting_structure": "a measured one from the Crystallography Open Database", "before_relaxation": {"space_group": "Fm-3m", "cell": {"a": 4.086}, "sites": [["Ag", "4a", 0, 0, 0]]}}, "values": {"volume_Å3_per_atom": 16.65, "density_g_per_cm3": 10.76, "formation_energy_eV_per_atom": 0.0, "band_gap_eV": 0.0, "magnetic_order": "none"}, "measured": ["Measured at 293 K: a = 4.086 Å (Suh et al., Journal of Materials Science, 1988; COD 9013045). The relaxed volume is 2.3% smaller."], "notes_on_the_results": {"notes": ["Relaxed Ag: space group Fm-3m, 1 atom in the primitive cell, 16.65 Å³ per atom, 10.76 g/cm³", "Neighbours: Ag has 12 Ag at 2.87 Å [cuboctahedron].", "Formation energy: 0.000 eV per atom, from fcc Ag (space group Fm-3m).", "Magnetism: no moments. No lower state came from starting with parallel spins.", "Band gap (AM05): none, so it is a metal. The density of states at the Fermi level, averaged over about 0.1 eV, is 0.26 per eV per atom."]}, "run_times": {"this_calculation": ["VASP, AM05 single point, 3 runs (1 atom, light settings): from 6 s (13×13×13 k-mesh) to 16 s (13×13×13 k-mesh, spin-polarised) on 16 vCPUs, summing to 31 s.", "The learned potential PET-OMat, finite-difference Hessian to precondition DFT's relaxation, 2 runs (1 atom): 8 to 10 s each on 4 vCPUs (AMD EPYC).", "VASP, AM05 relaxation, 2 runs (1 atom): 33 s (14×14×14 k-mesh, 4 steps) and 36 s (19×19×19 k-mesh, 3 steps) on 16 vCPUs (AMD EPYC).", "VASP, AM05 single point with band energies (1 atom, 14×14×14 k-mesh, bands at 199 k-points): 15 s on 16 vCPUs (AMD EPYC).", "Together these used 32 vCPU-minutes."]}}